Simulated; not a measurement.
{"formula": "Sc6Ni16Si7", "space_group": "Fm-3m", "property": "plasma frequency and Fermi velocity", "method": {"name": "r²SCAN", "program": "The DFT code and BoltzTraP2 26.3.1", "known_error": "In our tests on 28 metals, its plasma frequencies missed the measured ones by 13% in the median and were mostly too high, most of all in the magnets Fe and FeSn, at 1.7 and 2.6 times the measured."}, "notes": ["BoltzTraP2 interpolated the bands from 2600 irreducible k-points. The sums over the Fermi surface are at 300 K, without spin–orbit coupling. The plasma frequency is Drude's, unscreened. All electrons are taken to have one mean free path λ, which isn't calculated. Correlations that make electrons heavier are left out.", "These are the figures of the magnetic order that is given, and can change much with that order."], "caution": "The crystal's structure or ground state is in some doubt; see the notes after the results.", "values": {"plasma_frequency_eV": 2.76, "rms_fermi_velocity_1e5_m_per_s": 2.41, "resistivity_times_mean_free_path_1e-16_ohm_m2": 17.3, "spin_polarisation_of_current_percent": 1}, "structure": {"cell": {"a": 11.354}, "sites": [["Sc", "24e", 0.2883, 0, 0], ["Ni", "32f", 0.1195, 0.1195, 0.1195], ["Ni", "32f", 0.3309, 0.3309, 0.3309], ["Si", "4a", 0, 0, 0], ["Si", "24d", 0, 0.25, 0.25]], "relaxed_in": "r²SCAN", "starting_structure": "a calculated one from the Materials Project"}, "ground_state": {"method": "r²SCAN", "program": "dft", "energy_above_hull_meV_per_atom": 0, "magnetic_order": "ferromagnetic", "kind_of_order_is_decided_in_this_method": false}, "notes_on_the_results": {"notes": ["The mean plasma frequency is 1.96 eV for the majority spin and 1.95 eV for the minority spin, which add in squares. In these sums the two spins have 0.32 and 0.31 states per eV and atom, with root-mean-square velocities of 2.40 and 2.42 × 10⁵ m/s. With one relaxation time, the current's spin polarisation is 1%, in favour of the majority spin.", "The remaining notes are on the crystal's structure and ground state.", "The magnetic order is undecided, since the lowest states are too close to rank with confidence. DFT often gives a metal weak moments that the real one lacks, so this one's may not be real."]}, "run_times": {"this_property": ["r²SCAN single point with band energies, 35 runs (29 atoms, 6×6×6 k-mesh, spin-polarised): from 53 s (bands at 16 k-points) to 2.9 min (bands at 217 k-points) on 16 vCPUs (AMD EPYC), summing to 67 min.", "BoltzTraP2, band interpolation and Boltzmann transport, 7 runs (29 atoms): from 6 s (23 bands, 16 irreducible k-points) to 2.4 min (24 bands, 2,600 irreducible k-points) on 4 vCPUs (AMD EPYC), summing to 4.0 min.", "Together these used 18 vCPU-hours."]}}